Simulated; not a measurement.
{"formula": "Mg2Pd9Sb", "space_group": "P4/mmm", "property": "orbital make-up of the electronic states", "method": {"name": "r²SCAN, with Löwdin's projections of the states", "program": "our DFT code", "known_error": "In our tests on 61 crystals, our DFT code and VASP agreed within 0.05 eV on a centre and 1 point on a share nine times in ten, but another choice of orbitals often changes a share by 10 to 60% of itself, and typically moves a centre by 0.1 eV, or by 0.3 for an early metal's d and 0.7 for a metal's p."}, "notes": ["Our DFT code projects the states on free atoms' orbitals, made orthogonal by Löwdin's method, and our own script averages over energy, so counts and shares are approximate.", "A shell's centre is the mean energy of the middle 80% of its filled states, over all its element's atoms, and its marks are the means around their 10% and 90% points. Its count includes its share of the bonds, so a formally empty shell has one too.", "Energies are from the Fermi level, and states are counted down to −12 eV, or −17 for Sb 5s and Sb 5p. A shell may have gaps between its marks, so its centre is a mean and needn't be a level. Weight in a distant band can pull a mark far out, and the centre too.", "Densities of states are of both spins, and are converged to about 5%, except beside narrow peaks and in dips. Those at the Fermi level are averaged over about 0.1 eV, so beside a steep edge they take in its tail.", "The rest of the states lies in shells that aren't named, such as most elements' outer s, or in no orbital, as between the atoms. Most metals' empty p shells aren't projected on, so their neighbours' counts and shares take in part of that weight.", "These states are calculated without spin–orbit coupling, which would split Sb 5p."], "values": {"filled_shells": {"Pd 4d": {"electrons_per_atom": 9.4, "centre_eV": -2.6, "lower_mark_eV": -4.4, "upper_mark_eV": -0.8}, "Sb 5s": {"electrons_per_atom": 1.6, "centre_eV": -9.61, "lower_mark_eV": -11.5, "upper_mark_eV": -1.1}, "Sb 5p": {"electrons_per_atom": 3.0, "centre_eV": -4.87, "lower_mark_eV": -6.4, "upper_mark_eV": -1.4}}, "states_at_the_fermi_level_per_eV_per_atom": 0.82, "mean_states_per_eV_per_atom_in_ranges_from_the_fermi_level": {"−1.5 to 0 eV": 1.28, "−0.3 to 0 eV": 1.06, "0 to 0.3 eV": 0.49, "0 to 1.5 eV": 0.32}, "shares_at_the_fermi_level_percent": {"Pd 4d": 79, "Sb 5p": 4, "Sb 5s": 1, "the rest": 16}, "states_at_the_fermi_level_per_eV_per_atom_of_its_element": {"Pd 4d": 0.86, "Sb 5s": 0.086, "Sb 5p": 0.35}}, "structure": {"cell": {"a": 3.973, "c": 11.811}, "sites": [["Mg", "2g", 0, 0, 0.3375], ["Pd", "1c", 0.5, 0.5, 0], ["Pd", "2e", 0, 0.5, 0.5], ["Pd", "2h", 0.5, 0.5, 0.3346], ["Pd", "4i", 0, 0.5, 0.1695], ["Sb", "1a", 0, 0, 0]], "relaxed_in": "r²SCAN", "starting_structure": "a calculated one from the Alexandria database"}, "ground_state": {"method": "r²SCAN", "program": "our DFT code", "energy_above_hull_meV_per_atom": 15, "magnetic_order": "none"}, "notes_on_the_results": {"notes": ["Within 1.5 eV of the Fermi level the density of states, per eV and atom and averaged over about 0.1 eV, is highest (2.23) at the lower end of that range. Within 1.5 eV of the Fermi level it is lowest (0.23) at +0.65 eV."]}, "run_times": {"this_property": ["Our DFT code, r²SCAN single point with density of states (12 atoms, 243 k-points, 1,734-point k-mesh for the density of states): 19 s on 16 vCPUs (AMD EPYC)."]}}